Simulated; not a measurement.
{"formula": "CoRu3Ir12", "space_group": "P4/mmm", "property": "Mössbauer parameters", "of": {"nucleus": "193Ir"}, "method": {"name": "r²SCAN", "program": "dft", "known_error": "These runs use the DFT code's usual PAW data, as the ground state did."}, "notes": ["The hyperfine field rests on the calculated magnetic order, leaves out its orbital and dipolar parts, which can be as large, and isn't given as a value. It has hardly been tested at this nucleus, and may be several times off.", "Spin–orbit coupling is left out, which can move the gradients at and beside Ir. In our tests it moved some heavy elements' by next to nothing, and Bi's in Bi₂Se₃ by over half.", "The gradients are those of the magnetic state, whose order, uneven filling of the orbitals or slight distortion can give a site a gradient or an asymmetry that the structure's symmetry forbids.", "A range runs over a site's atoms, which the magnetic state makes differ.", "The remaining notes are on the crystal's structure and ground state.", "r²SCAN puts the magnetic metals Cr, Fe and Co too low in energy beside many of their compounds, so one that has been made can seem unstable, most of all where that element is among its competing phases.", "r²SCAN can give a metal moments that are too large, or that the real one lacks, and can choose the wrong order."], "caution": "Some of these results are doubtful; see the notes after them.", "values": {"sites": {"Ir1": {"isomer_shift_mm_per_s": 0.3, "quadrupole_splitting_mm_per_s": -0.97, "Vzz_1e21_V_per_m2": -6.26, "asymmetry": 0.11, "Vzz_axis": "along c", "contact_hyperfine_field_T": null}, "Ir2": {"isomer_shift_mm_per_s": 0.45, "quadrupole_splitting_mm_per_s": 0.11, "contact_hyperfine_field_T": null}, "Ir3": {"isomer_shift_mm_per_s": 0.46, "quadrupole_splitting_mm_per_s": -0.12, "contact_hyperfine_field_T": null}, "Ir4": {"isomer_shift_mm_per_s": 0.42, "quadrupole_splitting_mm_per_s": {"from": -0.63, "to": -0.54}, "Vzz_1e21_V_per_m2": {"from": -4.08, "to": -3.53}, "asymmetry": {"from": 0.01, "to": 0.09}, "Vzz_axis": "at right angles to c", "contact_hyperfine_field_T": null}, "Ir5": {"isomer_shift_mm_per_s": 0.42, "quadrupole_splitting_mm_per_s": {"from": -0.11, "to": 0.12}, "contact_hyperfine_field_T": null}}, "mean_isomer_shift_mm_per_s": 0.42}, "structure": {"cell": {"a": 3.818, "c": 15.263}, "sites": [["Co", "1a", 0, 0, 0], ["Ru", "1b", 0, 0, 0.5], ["Ru", "2g", 0, 0, 0.2461], ["Ir", "1c", 0.5, 0.5, 0], ["Ir", "1d", 0.5, 0.5, 0.5], ["Ir", "2h", 0.5, 0.5, 0.2499], ["Ir", "4i", 0, 0.5, 0.124], ["Ir", "4i", 0, 0.5, 0.3745]], "relaxed_in": "r²SCAN", "starting_structure": "a calculated one from the Alexandria database"}, "ground_state": {"method": "r²SCAN", "program": "dft", "energy_above_hull_meV_per_atom": 10, "magnetic_order": "antiferromagnetic"}, "notes_on_the_results": {"notes": ["The parameters are for atoms at rest. Velocities are for the γ ray of 73 keV. The splitting has the sign of eQVzz, for the ground level's tabulated quadrupole moment Q of +751 mb (Stone, IAEA, INDC(NDS)-0833, 2021). A site's number counts its element's sites in the structure's order.", "At Ir1 the calculation gives a contact hyperfine field of zero.", "At Ir2, a coarser mesh of k-points changes the quadrupole splitting by 0.08 mm/s.", "So its gradient, in 10²¹ V/m², isn't given as a value: Vzz = +0.69 along c and η = 0.17.", "At Ir2 the calculation gives a contact hyperfine field of zero.", "At Ir3, a coarser mesh of k-points changes the quadrupole splitting by 0.07 mm/s.", "So its gradient, in 10²¹ V/m², isn't given as a value: Vzz = −0.74 along c and η = 0.46.", "At Ir3 the calculation gives a contact hyperfine field of zero.", "At Ir4 the calculation gives a contact hyperfine field of size 0.0 to 3.7 T.", "At Ir5, a coarser mesh of k-points changes the quadrupole splitting by 0.09 mm/s.", "So its gradient, in 10²¹ V/m², isn't given as a value: Vzz = −0.68 to +0.70 at right angles to c and η = 0.57 to 0.92.", "At Ir5 the calculation gives a contact hyperfine field of size 0.0 to 1.2 T.", "By Löwdin's projections in the DFT code, Ir1's d orbitals hold 7.92 electrons, and dxy + dx²−y² − (dxz + dyz)/2 − dz² is +0.08, with z along the axis of Vzz; Ir3's d orbitals hold 7.84 electrons, and dxy + dx²−y² − (dxz + dyz)/2 − dz² is +0.01, with z along the axis of Vzz; Ir4's d orbitals hold 7.87 electrons, and dxy + dx²−y² − (dxz + dyz)/2 − dz² is +0.03, with z along the axis of Vzz. These counts move charge from anions to cations, so they compare only between sites with like neighbours, and to about 0.03 electron. A positive imbalance makes Vzz more positive, but uneven p orbitals, which aren't counted, often outweigh it.", "The isomer shift is against Ir metal, from the density at the nucleus by a straight line that is fitted to the measured shifts of 7 sites. So few sites make the known error itself unsure, and five of them are complex ions, which we calculated in salts of our own choice."]}, "run_times": {"this_property": ["r²SCAN single point with electric field gradients (32 atoms, 224 k-points, spin-polarised): 3.5 min on 16 vCPUs (Intel Xeon).", "r²SCAN single point with electric field gradients on a coarser k-mesh as a check (32 atoms, 112 k-points, spin-polarised): 82 s on 16 vCPUs (Intel Xeon).", "r²SCAN single point (32 atoms, 352 k-points, spin-polarised): 6.4 min on 16 vCPUs (AMD EPYC).", "Together these used 3.0 vCPU-hours."]}}